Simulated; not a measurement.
{"material": "amorphous Ta₄₆Zr₃₀Hf₂₄ oxide", "family": "amorphous high-κ oxides", "design": {"base": "Ta", "second": "Zr", "second_percent": 30, "third": "Hf", "third_percent": 24, "fourth": null, "fourth_percent": 0, "nitrogen": 0}, "nominal_atomic_percent": {"Hf": 7.43, "O": 69.04, "Ta": 14.24, "Zr": 9.29}, "method": "One cell of this glass, which learned potentials quenched from the melt and DFT then relaxed. One cell's values scatter about the glass's. Springs kept the hot anions from pairing. So fast a quench leaves more disorder than a real glass has, and the composition may really crystallise or unmix. VASP then calculated the cells in r²SCAN+rVV10 at one k-point, without spin. A cell counts as relaxed if no force is over 0.15 eV/Å. A learned potential proposes how the ions follow a strain or a field, and directions in which it slides are pinned. That can leave one cell's modulus a fifth too high. The moduli are Voigt's averages, an upper bound. Neighbours are counted within 1.32 times the cation's usual distance to its three nearest anions, and their means are over the cations. The mean bond length averages each kind of bond's median. The formation energy is from the elements' crystals and molecules, whose runs had their own cutoff and k-meshes, with no correction. The electrons' responses are plain r²SCAN's. The spectrum is of independent electrons on a finer mesh, with the empty bands raised by HSE06's shift. Tauc's line is fitted where α is 30,000 to 200,000 per cm, and no gap is given where it ends well below the cells' lowest transitions. The index is at 633 nm, from ε∞ in a finite field, with that spectrum's dispersion.", "check_against_measurements": {"summary": "Against measurements on dense films and bulk glasses of oxides and oxynitrides, this method's mean error, and its root-mean-square error in a change, were: density 1% low and 5% (45 cases); Young's modulus 18% low and 21% (29 cases); index 1% high and 3% (34 cases); dielectric constant κ 3% low and 37% (76 cases); Tauc gap 13% low and 23% (31 cases, and 1 with no value). Over amorphous materials of all sorts, they were 1% high and 2% for 50 bond lengths, and 1% high and 13% for 53 coordination numbers. No formation energy or thermal conductivity was compared.", "properties": {"density": {"bar": "met", "least_change_taken_as_resolved": "12%"}, "Young's modulus": {"bar": "missed, with an error in a change of 21% (23% among films), against a bar of 11% and 64% for predicting no change", "least_change_taken_as_resolved": "26%"}, "refractive index": {"bar": "missed, with an error in a change of 4.1% among films, against a bar of 3.5% and 19% for predicting no change", "least_change_taken_as_resolved": "7%"}, "dielectric constant κ": {"bar": "missed, with an error in a change of 37% (45% among films), against a bar of 15% and 90% for predicting no change", "least_change_taken_as_resolved": "57%"}, "Tauc gap": {"bar": "missed, with an error in a change of 23%, against a bar of 9% and 39% for predicting no change", "least_change_taken_as_resolved": "26%"}, "mean bond length": {"bar": "missed, with an error in a change of 2.7% among films, against a bar of 2% and 22% for predicting no change", "least_change_taken_as_resolved": "4%"}, "mean coordination number": {"bar": "missed, with an error in a change of 13% (15% among films), against a bar of 10% and 69% for predicting no change", "least_change_taken_as_resolved": "17%"}}}, "known_limit": "In the comparison with measurements, five of nine films with much La or Zr had a calculated κ of 1.6 to 1.8 times the measured one, though two of LaLuO₃ had a third too little. So a rise in κ that comes from adding either may not be real.", "atoms_in_the_cell": {"Hf": 7, "O": 67, "Ta": 14, "Zr": 9}, "density_g_per_cm3": 7.484, "youngs_modulus_gpa": 123.7, "mean_coordination": 6.267, "mean_bond_length_angstrom": 2.063, "formation_energy_ev_per_atom": -3.359, "static_dielectric_constant": 20.156, "refractive_index": 2.123, "tauc_gap_ev": 4.881, "bulk_modulus_gpa": 92.609, "shear_modulus_gpa": 48.42, "electronic_dielectric_constant": 4.346, "hse06_gap_between_levels_at_gamma_ev": 4.946, "failures": [], "structure_from_the_learned_potential": {"cubic_cell_side_angstrom": 10.869, "positions_angstrom": {"Hf": [[6.128, 10.598, 6.894], [5.745, 8.86, 1.533], [4.271, 7.94, 6.932], [1.794, 9.682, 1.734], [5.021, 4.519, 6.407], [9.187, 10.713, 1.819], [7.694, 7.577, 6.811]], "O": [[0.873, 10.655, 5.877], [9.254, 1.228, 5.088], [6.905, 0.492, 8.827], [5.009, 0.291, 2.151], [8.632, 3.565, 3.633], [1.309, 7.998, 5.248], [1.214, 4.753, 1.191], [2.3, 10.598, 10.842], [9.006, 9.041, 9.631], [4.643, 1.802, 10.288], [7.457, 5.317, 10.063], [4.145, 7.251, 9.174], [5.086, 1.584, 7.406], [6.874, 2.52, 0.329], [0.49, 0.325, 2.742], [6.683, 7.491, 0.217], [8.024, 1.248, 2.642], [3.326, 6.042, 7.128], [3.23, 3.414, 6.524], [10.816, 6.394, 3.701], [1.091, 2.339, 4.918], [8.026, 3.098, 8.377], [6.017, 8.655, 5.935], [1.101, 2.138, 10.512], [9.757, 2.157, 1.12], [1.486, 1.947, 7.711], [0.93, 5.134, 7.586], [7.616, 7.036, 4.753], [4.671, 5.641, 0.387], [5.073, 9.422, 8.215], [3.987, 3.23, 1.663], [5.607, 6.942, 2.542], [7.073, 4.938, 1.784], [3.794, 7.507, 4.909], [8.418, 7.392, 2.234], [0.364, 10.18, 8.767], [3.775, 1.525, 4.649], [3.153, 5.83, 2.705], [6.2, 2.891, 2.837], [9.348, 4.571, 1.135], [1.541, 7.737, 2.241], [6.524, 3.362, 5.907], [7.597, 9.891, 0.945], [5.418, 4.478, 8.523], [6.307, 0.505, 4.997], [8.646, 5.853, 7.396], [9.446, 9.667, 3.472], [1.784, 7.864, 10.288], [10.377, 4.242, 9.584], [3.699, 8.479, 1.011], [5.619, 9.127, 3.553], [2.864, 10.048, 3.376], [9.91, 6.828, 0.017], [2.349, 5.353, 9.878], [4.066, 10.233, 5.982], [5.167, 5.221, 4.409], [2.43, 8.447, 7.728], [0.188, 7.463, 8.364], [1.737, 5.035, 4.928], [10.757, 9.58, 0.771], [3.064, 0.125, 8.494], [5.775, 6.407, 6.487], [7.73, 9.507, 7.474], [5.332, 9.839, 10.635], [9.582, 8.225, 6.046], [6.717, 7.443, 8.642], [10.24, 3.489, 6.525]], "Ta": [[5.191, 1.929, 1.198], [0.096, 0.823, 4.548], [4.44, 10.759, 4.081], [8.146, 3.15, 1.906], [1.464, 0.762, 9.244], [5.654, 7.249, 4.411], [9.367, 4.276, 7.969], [1.795, 6.718, 3.943], [5.748, 6.029, 9.665], [10.614, 8.353, 10.103], [2.043, 6.485, 8.472], [0.077, 3.594, 0.363], [8.208, 6.223, 0.81], [1.322, 3.82, 6.241]], "Zr": [[0.477, 8.877, 6.827], [7.454, 2.177, 4.603], [9.388, 7.731, 3.977], [2.65, 6.371, 0.784], [6.22, 2.328, 9.074], [5.078, 4.821, 2.434], [7.038, 9.375, 9.543], [3.601, 9.265, 9.778], [3.263, 1.268, 6.659]]}}, "structure_relaxed_by_dft": {"cubic_cell_side_angstrom": 10.799, "positions_angstrom": {"Hf": [[6.06, 10.56, 6.853], [5.736, 8.807, 1.521], [4.256, 7.878, 6.895], [1.776, 9.653, 1.735], [4.938, 4.486, 6.361], [9.184, 10.745, 1.758], [7.657, 7.556, 6.768]], "O": [[0.961, 10.583, 5.85], [9.196, 1.168, 5.175], [6.866, 0.535, 8.753], [4.956, 0.269, 2.12], [8.582, 3.549, 3.643], [1.246, 7.959, 5.181], [1.227, 4.736, 1.238], [2.284, 10.52, 10.771], [8.898, 8.735, 9.536], [4.579, 1.822, 10.176], [7.491, 5.336, 10.007], [4.113, 7.173, 9.097], [4.994, 1.572, 7.354], [6.802, 2.533, 0.314], [0.556, 0.411, 2.629], [6.657, 7.452, 0.218], [7.97, 1.222, 2.705], [3.306, 5.955, 7.052], [3.154, 3.368, 6.451], [10.7, 6.346, 3.632], [1.013, 2.252, 4.842], [8.028, 3.107, 8.383], [5.977, 8.612, 5.908], [1.109, 2.101, 10.484], [9.637, 2.061, 1.078], [1.392, 1.929, 7.644], [0.875, 5.043, 7.519], [7.6, 7.022, 4.713], [4.66, 5.592, 0.383], [5.03, 9.378, 8.175], [3.921, 3.218, 1.648], [5.576, 6.891, 2.521], [7.062, 4.935, 1.804], [3.754, 7.445, 4.87], [8.354, 7.504, 2.207], [0.31, 10.076, 8.735], [3.735, 1.524, 4.591], [3.147, 5.805, 2.697], [6.144, 2.868, 2.799], [9.3, 4.507, 1.174], [1.511, 7.701, 2.201], [6.481, 3.318, 5.956], [7.599, 9.909, 0.868], [5.409, 4.473, 8.465], [6.257, 0.512, 4.958], [8.595, 5.851, 7.375], [9.574, 9.758, 3.522], [1.795, 7.793, 10.195], [10.359, 4.226, 9.567], [3.706, 8.4, 1.002], [5.624, 9.071, 3.537], [2.835, 9.946, 3.385], [9.969, 6.728, 0.143], [2.329, 5.266, 9.819], [4.033, 10.154, 5.94], [5.135, 5.159, 4.394], [2.404, 8.354, 7.663], [0.181, 7.357, 8.305], [1.682, 4.994, 4.858], [10.665, 9.526, 0.744], [3.001, 0.107, 8.419], [5.747, 6.366, 6.423], [7.689, 9.494, 7.426], [5.298, 9.813, 10.579], [9.516, 8.214, 6.02], [6.627, 7.425, 8.562], [10.088, 3.477, 6.409]], "Ta": [[5.118, 1.916, 1.161], [0.044, 0.676, 4.485], [4.428, 10.688, 4.045], [8.071, 3.11, 1.914], [1.416, 0.752, 9.183], [5.634, 7.205, 4.391], [9.359, 4.29, 7.932], [1.774, 6.674, 3.896], [5.746, 6.018, 9.612], [10.563, 8.251, 10.054], [2.018, 6.385, 8.405], [0.102, 3.565, 0.409], [8.201, 6.21, 0.843], [1.237, 3.731, 6.126]], "Zr": [[0.484, 8.826, 6.812], [7.465, 2.169, 4.649], [9.37, 7.755, 3.95], [2.652, 6.323, 0.775], [6.17, 2.369, 8.975], [5.051, 4.787, 2.421], [7.005, 9.373, 9.478], [3.584, 9.206, 9.719], [3.169, 1.233, 6.574]]}}, "run_times": ["melt and quench on the learned potential PET-MAD-S 1.6 (with VASP's single points, to correct its pressure), 6 runs (97 to 100 atoms): 3,541 to 6,273 s each on 4 vCPUs (AMD EPYC, Intel Xeon).", "r²SCAN+rVV10 relaxation in VASP, 6 runs (97 to 100 atoms): 286 to 1,361 s each on 16 vCPUs (AMD EPYC, Intel Xeon).", "r²SCAN response to a field in VASP, 4 runs (97 to 100 atoms): 982 to 2,648 s each on 16 vCPUs (AMD EPYC).", "r²SCAN+rVV10 force constants in VASP, 4 runs (97 to 100 atoms): 440 to 673 s each on 16 vCPUs (AMD EPYC, Intel Xeon).", "r²SCAN+rVV10 elastic constants in VASP, 6 runs (97 to 100 atoms): 625 to 1,373 s each on 16 vCPUs (AMD EPYC, Intel Xeon).", "HSE06 levels in VASP, 4 runs (97 to 100 atoms): 230 to 349 s each on 16 vCPUs (AMD EPYC, Intel Xeon).", "r²SCAN optical spectrum in VASP, 4 runs (97 to 100 atoms): 474 to 812 s each on 16 vCPUs (AMD EPYC, Intel Xeon)."]}